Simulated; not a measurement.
{"material": "C2/m Ni₃Sn₄(100) on Fm-3m LaMg₃(100)", "family": "joints between two conductors", "design": {"substrate": "LaMg3", "film": "Ni3Sn4", "fit": 1}, "method": "One abrupt interface between two stoichiometric slabs in vacuum, at 0 K, with the film strained to the substrate. Indices are on the axes of each space group's standard setting. Each crystal was relaxed beforehand in r²SCAN+rVV10 in VASP. The learned potential PET-MAD ranked its faces and endings, and with D3 chose the arrangement, and but for magnetic metals and some other magnets set the film's thinning and inner displacements and each slab's far face, which DFT holds as they are. r²SCAN+rVV10 in our DFT code (PAW, 480 eV, dipole correction) relaxed up to 6 Å on each side of the interface, and the same atoms of each slab alone, for up to three pairs of endings. The values are those of the pair with the highest work of separation less the cost of its two cuts, which is the potential's less what the bare slabs gain in DFT. That pair's bare film is then compared, by its shape, with a table, made once beforehand, of the substrates that this library's calculations relaxed for the same cut of its face. Here the most like of them lies clearly above the lowest in a cell that tiles this one, of those with no more paired anions. So the film is also started from that lowest slab, strained to fit, and relaxed and run in the same way as the search's. It ends 0.37 J/m² lower, so the work of separation, the film's bare levels and the contact potential are that film's.", "check_against_measurements": {"summary": "The works were compared with published values for 30 pairs. The 6 pairs of solid elements, whose values rest on estimated surface energies, were 0.27 J/m² off (root mean square), but the 24 of a metal on a carbide, nitride or boride, mostly measured as liquid drops and then raised by 28% (the median by which the solid metals' calculated surface energies exceed their liquids' measured surface tensions), were 1.3 J/m² too high on average, and their differences hardly beat predicting none (1.15 against 1.26 J/m²). The work functions of 41 faces, nearly all of elements, were 0.31 eV off, and 0.11 eV too low on average. Works between other compounds, and the distance, are unchecked. About a fifth of the library was added after this comparison: most of its magnets, ordered alloys and semimetals, every crystal of over 24 atoms, and those with Pr, Nd or a noble gas.", "properties": {"work of separation": {"bar": "missed, with an error in a change of 1.18 J/m², against a bar of 0.45 and 1.44 for predicting no change", "least_change_taken_as_resolved": "1.45 J/m²"}, "contact potential": {"bar": "missed, with an error in a change of 0.41 eV, against a bar of 0.30 and 0.82 for predicting no change", "least_change_taken_as_resolved": "0.45 eV"}}}, "warnings": ["Nothing tests how far the two crystals would react in time, or whether this interface could be grown. Other faces, endings or oxygen contents can give very different values."], "caution": "Some of these results are doubtful; see the notes after them.", "substrate": {"formula": "LaMg3", "space_group": "Fm-3m", "lattice_lengths_A": [7.47, 7.47, 7.47], "face": "(100)", "cells_in_the_ending": 1, "outer_planes_before_relaxing": "LaMg, Mg₂ at 1.9 Å", "on_the_relaxed_bare_face": "each element's outermost atom lies at a depth of 0.0 Å for La and 0.2 Å for Mg", "bare_work_function_eV": 3.17}, "film": {"formula": "Ni3Sn4", "space_group": "C2/m", "lattice_lengths_A": [12.135, 4.041, 5.201], "face": "(100)", "cells_in_the_ending": 1, "outer_planes_before_relaxing": "Ni, Sn at 0.8 Å, Sn at 2.0 Å, Ni at 2.5 Å", "on_the_relaxed_bare_face": "each element's outermost atom lies at a depth of 0.0 Å for Ni and 0.4 Å for Sn", "note": "The lattice lengths are the unstrained crystal's, and the bare levels the strained film's.", "bare_work_function_eV": 4.4}, "fit": "4 cells of Ni₃Sn₄(100) on 3 of LaMg₃(100), with [001] along [011], in 83.7 Å² and 104 atoms; the film is strained by +1.6% and −2.0% in the plane and +0.3% along its normal", "values": {"work_of_separation_J_per_m2": 2.38, "shortest_distance_across_A": 2.55, "contact_potential_eV": 1.23}, "standard_errors": {"work_of_separation_J_per_m2": 0.03, "shortest_distance_across_A": 0.02, "contact_potential_eV": 0.1}, "definitions": {"work_of_separation_J_per_m2": "The energy to part the interface into two relaxed slabs, with the film still strained.", "shortest_distance_across_A": "The shortest distance between an atom of the substrate and one of the film.", "contact_potential_eV": "The film's work function less the substrate's, on the bare faces that join.", "standard_errors": "Rough allowances for tied endings or joined cells, a field in a slab, charge in r²SCAN's bands or a semimetal's gap on the k-mesh. They aren't statistical, and leave out the method's own error."}, "search": ["the learned potential PET-MAD, with D3's dispersion, relaxed 48 placings of 6 pairs of endings, and has a work of separation of 2.95 J/m² for this one, against its own bare slabs", "LaMg₃ ends, before relaxing and in one cell of its face, in LaMg, Mg₂ at 1.9 Å", "Ni₃Sn₄ ends, before relaxing and in one cell of its face, in Ni, Sn at 0.8 Å, Sn at 2.0 Å, Ni at 2.5 Å"], "other_endings": ["with LaMg₃ ending in Mg₂, LaMg at 1.9 Å, the search's own cells rank 0.05 J/m² behind in the same DFT, and that pair was taken no further", "with Ni₃Sn₄ ending in Sn, Ni at 0.5 Å, Ni at 1.3 Å, Sn at 1.8 Å, the search's own cells rank 0.27 J/m² behind in the same DFT, and that pair was taken no further", "another pair of endings ties with the first, in this ranking or in the potential's alone, so its values could have come first"], "bonding": "shortest distance across 2.55 Å (Ni–Mg, the film's atom first); contacts within 1.17 times their covalent radii and 0.7 Å of both atoms' shortest: Ni–Mg 8.4 per nm² at 2.55–2.93 Å, Ni–La 9.6 per nm² at 2.86–3.17 Å, Sn–Mg 4.8 per nm² at 2.91–3.18 Å, Sn–La 8.4 per nm² at 3.12–3.40 Å", "structure": {"cell_A": [[5.282, 0.0, 0.0], [0.0, 15.845, 0.0], [0.0, 0.0, 38.4]], "symbols": "Mg Mg La Mg Mg Mg La Mg Mg Mg La Mg Mg Mg La Mg Mg Mg La Mg Mg Mg La Mg Mg Mg La Mg Mg Mg La Mg Mg Mg La Mg Mg Mg La Mg Mg Mg La Mg Mg Mg La Mg Sn Sn Ni Ni Sn Sn Ni Sn Sn Ni Ni Sn Sn Ni Sn Sn Ni Ni Sn Sn Ni Sn Sn Ni Ni Sn Sn Ni Sn Sn Ni Ni Sn Sn Ni Sn Sn Ni Ni Sn Sn Ni Sn Sn Ni Ni Sn Sn Ni Sn Sn Ni Ni Sn Sn Ni", "substrate_atoms": 48, "positions_from_the_learned_potential_A": [[2.64, 15.84, 6.54], [5.28, 2.64, 6.54], [2.64, 2.64, 8.51], [0.0, 15.84, 8.49], [0.0, 2.64, 10.35], [2.65, 0.0, 10.35], [0.0, 0.0, 12.17], [2.64, 2.64, 12.17], [2.64, 0.0, 14.04], [0.0, 2.64, 14.04], [2.63, 2.63, 15.78], [0.02, 15.82, 15.93], [5.26, 2.73, 17.52], [2.74, 0.08, 17.87], [0.13, 0.35, 19.84], [2.59, 2.83, 19.26], [2.64, 5.28, 6.54], [5.28, 7.92, 6.54], [2.64, 7.92, 8.51], [0.0, 5.28, 8.49], [0.0, 7.92, 10.35], [2.65, 5.28, 10.35], [0.0, 5.28, 12.17], [2.64, 7.92, 12.17], [2.64, 5.28, 14.04], [0.0, 7.92, 14.04], [2.64, 7.94, 15.8], [0.0, 5.28, 15.8], [5.27, 7.84, 17.55], [2.66, 5.27, 17.68], [0.0, 5.24, 19.74], [2.6, 7.71, 19.27], [2.64, 10.56, 6.54], [5.28, 13.2, 6.54], [2.64, 13.2, 8.51], [0.0, 10.56, 8.49], [0.0, 13.2, 10.35], [2.65, 10.57, 10.35], [0.0, 10.56, 12.17], [2.64, 13.2, 12.17], [2.64, 10.56, 14.04], [0.0, 13.2, 14.04], [2.61, 13.2, 15.97], [0.03, 10.58, 15.94], [5.2, 13.22, 18.04], [2.8, 10.48, 17.89], [0.2, 10.28, 19.87], [2.49, 13.26, 19.74], [3.08, 3.28, 31.86], [0.83, 1.3, 30.93], [3.53, 1.3, 30.12], [1.98, 3.28, 29.41], [4.67, 3.28, 28.95], [2.27, 1.3, 27.77], [0.87, 3.27, 26.9], [4.73, 5.25, 26.0], [2.38, 3.3, 24.84], [5.07, 3.28, 24.29], [3.57, 5.25, 23.49], [0.9, 1.28, 22.96], [3.79, 3.14, 21.85], [2.56, 0.99, 21.05], [3.08, 7.24, 31.86], [0.83, 5.26, 30.93], [3.53, 5.26, 30.12], [1.98, 7.24, 29.41], [4.67, 7.24, 28.95], [2.27, 5.26, 27.77], [0.87, 7.24, 26.9], [4.73, 9.19, 26.05], [2.38, 7.22, 24.84], [5.07, 7.23, 24.29], [3.53, 9.24, 23.63], [0.96, 5.25, 22.88], [3.8, 7.37, 21.86], [2.62, 5.26, 20.83], [3.08, 11.2, 31.86], [0.83, 9.22, 30.93], [3.53, 9.22, 30.12], [1.98, 11.2, 29.41], [4.67, 11.2, 28.95], [2.27, 9.22, 27.77], [0.87, 11.2, 26.9], [4.74, 13.18, 26.13], [2.35, 11.12, 24.95], [5.04, 11.22, 24.38], [3.44, 13.18, 23.91], [0.9, 9.23, 22.96], [3.65, 11.49, 22.08], [2.56, 9.52, 21.07], [3.08, 15.16, 31.86], [0.83, 13.18, 30.93], [3.53, 13.18, 30.12], [1.98, 15.16, 29.41], [4.67, 15.16, 28.95], [2.27, 13.18, 27.77], [0.87, 15.16, 26.9], [4.73, 1.32, 26.05], [2.35, 15.24, 24.95], [5.05, 15.14, 24.39], [3.54, 1.27, 23.63], [0.95, 13.17, 22.96], [3.69, 14.89, 22.1], [5.09, 13.18, 20.69]], "relaxed_positions_A": [[2.64, 15.84, 6.54], [5.28, 2.64, 6.54], [2.64, 2.64, 8.51], [0.0, 15.84, 8.49], [0.0, 2.64, 10.35], [2.65, 0.0, 10.35], [0.0, 0.0, 12.17], [2.64, 2.64, 12.17], [2.64, 0.0, 14.04], [0.0, 2.64, 14.04], [2.64, 2.63, 15.84], [0.02, 15.81, 15.96], [5.26, 2.73, 17.57], [2.71, 0.07, 17.92], [0.09, 0.36, 19.83], [2.61, 2.84, 19.33], [2.64, 5.28, 6.54], [5.28, 7.92, 6.54], [2.64, 7.92, 8.51], [0.0, 5.28, 8.49], [0.0, 7.92, 10.35], [2.65, 5.28, 10.35], [0.0, 5.28, 12.17], [2.64, 7.92, 12.17], [2.64, 5.28, 14.04], [0.0, 7.92, 14.04], [2.64, 7.93, 15.84], [0.01, 5.28, 15.81], [5.27, 7.83, 17.58], [2.66, 5.28, 17.71], [0.01, 5.26, 19.71], [2.61, 7.71, 19.33], [2.64, 10.56, 6.54], [5.28, 13.2, 6.54], [2.64, 13.2, 8.51], [0.0, 10.56, 8.49], [0.0, 13.2, 10.35], [2.65, 10.57, 10.35], [0.0, 10.56, 12.17], [2.64, 13.2, 12.17], [2.64, 10.56, 14.04], [0.0, 13.2, 14.04], [2.62, 13.2, 16.03], [0.02, 10.59, 15.96], [5.22, 13.2, 18.1], [2.72, 10.49, 17.93], [0.1, 10.23, 19.84], [2.5, 13.21, 19.8], [3.06, 3.29, 31.93], [0.81, 1.3, 31.0], [3.51, 1.3, 30.19], [1.95, 3.29, 29.49], [4.65, 3.28, 29.02], [2.25, 1.3, 27.85], [0.85, 3.28, 26.97], [4.71, 5.26, 26.07], [2.34, 3.3, 24.9], [5.05, 3.3, 24.34], [3.53, 5.26, 23.6], [0.91, 1.28, 22.98], [3.84, 3.17, 21.95], [2.65, 1.03, 21.14], [3.06, 7.25, 31.93], [0.81, 5.27, 31.0], [3.51, 5.26, 30.19], [1.95, 7.25, 29.49], [4.65, 7.25, 29.02], [2.25, 5.27, 27.85], [0.85, 7.24, 26.97], [4.71, 9.2, 26.11], [2.34, 7.23, 24.9], [5.05, 7.23, 24.33], [3.54, 9.25, 23.71], [0.96, 5.26, 22.89], [3.83, 7.36, 21.95], [2.71, 5.27, 20.94], [3.06, 11.21, 31.93], [0.81, 9.23, 31.0], [3.51, 9.23, 30.19], [1.95, 11.21, 29.49], [4.65, 11.21, 29.02], [2.25, 9.23, 27.85], [0.85, 11.21, 26.97], [4.72, 13.19, 26.2], [2.33, 11.12, 25.01], [5.03, 11.23, 24.46], [3.43, 13.19, 23.96], [0.91, 9.24, 22.98], [3.72, 11.47, 22.17], [2.65, 9.5, 21.14], [3.06, 15.17, 31.93], [0.81, 13.19, 31.0], [3.51, 13.19, 30.19], [1.95, 15.17, 29.49], [4.65, 15.17, 29.02], [2.25, 13.19, 27.85], [0.85, 15.17, 26.97], [4.71, 1.33, 26.11], [2.33, 15.25, 25.0], [5.04, 15.15, 24.46], [3.54, 1.28, 23.71], [0.95, 13.18, 23.02], [3.74, 14.91, 22.17], [5.11, 13.18, 20.74]], "largest_force_eV_per_A": 0.07}, "notes_on_the_results": {"warnings": ["The joined cell has rearranged, moving an atom of Ni in Ni₃Sn₄ by 2.6 Å, and another search could end elsewhere.", "Alone, the slab of Ni₃Sn₄ has rearranged, moving an atom of Ni by 2.5 Å. Its bare levels are that slab's, and the work is measured against it.", "The joined cell is the search's own, and wasn't started again from the lower bare film, so it may not be the lowest. A lower one would have a higher work, and could have another line-up and dipole.", "The comparison with measurements had each search's own bare slabs and joined cell, so it doesn't test a work that is found this way."]}, "run_times": ["structure search with the learned potential PET-MAD and D3 (104 atoms): 197 s on 16 vCPUs (AMD EPYC).", "r²SCAN+rVV10 relaxation of a slab in our DFT code, 7 runs (48 to 104 atoms): 53 to 1,038 s each on 16 vCPUs (AMD EPYC, Intel Xeon).", "r²SCAN+rVV10 single point of a slab in our DFT code, 7 runs (48 to 104 atoms): 35 to 203 s each on 16 vCPUs (AMD EPYC, Intel Xeon).", "r²SCAN+rVV10 relaxation of the film that starts from the table's slab in our DFT code (56 atoms): 218 s on 16 vCPUs (Intel Xeon).", "r²SCAN+rVV10 single point of the film that starts from the table's slab in our DFT code (56 atoms): 168 s on 16 vCPUs (Intel Xeon)."]}